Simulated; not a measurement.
{"formula": "TiV3(PO4)6", "space_group": "R3", "property": "magnetic ordering temperature, exchange couplings and magnons", "method": {"name": "r²SCAN+U (U = 1.4 eV on Ti and 1 eV on V) fit to collinear orders' energies, with a classical Monte Carlo", "program": "The DFT code and UppASD 6.0.2", "known_error": "On oxides and fluorides with a U it was mostly too low, and came within a quarter of the measured ordering temperature for 7 of 9 in our first test but only 1 of 11 in a second, where it gave 0.1 to 2 times the measured one, and it was far too high for a ferromagnetic iodide."}, "notes": ["These values belong to the calculated collinear order, which may well not be the real one, and another order would have others.", "The couplings are from the energies of collinear orders, with the relaxed crystal held. 6 runs were made, in cells of up to 68 atoms. The k-meshes have 24 to 25 points.", "The Curie–Weiss temperature is much rougher than an ordering temperature, and can have the wrong sign where couplings compete.", "With the same couplings, quantum spins S would have mean-field and Curie–Weiss temperatures (S + 1)/S times as large as these classical ones.", "With a U the couplings and magnons may still be too strong. Classical spins order too low, which can hide that in the temperature.", "An element's sites are numbered as they come in the structure.", "The remaining notes are on the crystal's structure and ground state.", "r²SCAN+U can choose the wrong magnetic order, or give one to a crystal that really has none.", "A U can give moments to a compound with one d electron that really has none, as it does the metal SrVO₃, and VO₂, whose ions really pair."], "caution": "Some of these results are doubtful; see the notes after them.", "values": {"curie_temperature_K": null}, "structure": {"cell": {"a": 8.379, "c": 21.439}, "sites": [["Ti", "3a", 0, 0, 0.0004], ["V", "3a", 0, 0, 0.2209], ["V", "3a", 0, 0, 0.4986], ["V", "3a", 0, 0, 0.7181], ["P", "9b", 0.0024, 0.2827, 0.1097], ["P", "9b", 0.0576, 0.673, 0.277], ["O", "9b", -0.0018, 0.8183, 0.5503], ["O", "9b", 0.0604, 0.2107, 0.0544], ["O", "9b", 0.0589, 0.2103, 0.7681], ["O", "9b", 0.0035, 0.8235, 0.2692], ["O", "9b", 0.153, 0.4875, 0.1179], ["O", "9b", 0.1791, 0.7286, 0.6181], ["O", "9b", 0.1541, 0.4816, 0.8363], ["O", "9b", 0.1841, 0.7283, 0.3334]], "relaxed_in": "r²SCAN+U (U = 1.4 eV on Ti and 1 eV on V)", "starting_structure": "a calculated one from the Materials Project"}, "ground_state": {"method": "r²SCAN+U", "program": "dft", "energy_above_hull_meV_per_atom": 29, "magnetic_order": "ferromagnetic", "kind_of_order_is_decided_in_this_method": false}, "notes_on_the_results": {"notes": ["The fit is too poor for any of the figures below to be given as a value. Such a misfit comes from couplings of more than two spins, from orbitals that are filled differently in different orders, or from longer couplings than could be fitted.", "They are fitted to E = −Σ J e·e over pairs of unit vectors, so a positive J favours parallel spins. There are 2 couplings, out to 8.6 Å, which take in those of longer bonds. Of the couplings, 1 is too small to tell from none, and taken as none. The fit misses the energies by 0.05 meV per spin, where those energies span 0.64 meV per spin. The spins are V3 1.0 μB, by the orders' net moments.", "The chief couplings in meV, each with the first atom's number of such neighbours: V3–V3 +0.10 (6 at 8.63 Å).", "All of one atom's couplings add up to: V3 +0.60 meV.", "In the model this order is stable against every small turn, so no spiral, canting or other order lies lower.", "In a classical Monte Carlo (UppASD) it orders at 1.7 K, against 2.3 K in mean field. The order's stiffness depends on distant couplings, which stand in for all longer ones, so the Monte Carlo's figure is rough. The Curie–Weiss temperature is +2.3 K for these classical spins.", "Magnons, by UppASD's linear spin-wave theory without anisotropy: their band is 2.4 meV wide, and the stiffness D of ħω = Dq² is 12 meV Å², the geometric mean of three principal values that run from 7.1 to 31. That is an exchange stiffness A of 0.01 pJ/m. But the long waves depend too much on distant couplings for that to be given as a value.", "The remaining notes are on the crystal's structure and ground state.", "The magnetic order is undecided, since the lowest states are too close to rank with confidence. The spins lie 8.4 Å or more apart and hardly couple, so they would be paramagnetic at all but the lowest temperatures."]}, "run_times": {"this_property": ["r²SCAN+U single point, 6 runs (68 atoms, spin-polarised): from 34 s (25 k-points) to 2.1 min (24 k-points) on 16 vCPUs (AMD EPYC), summing to 8.2 min.", "UppASD, classical Heisenberg Monte Carlo temperature scan with the model's ground state and spin waves (1 spin and 3 couplings per cell, supercells of some thousands of spins): 20 s on 16 vCPUs (AMD EPYC).", "Together these used 2.3 vCPU-hours."]}}